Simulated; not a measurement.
{"formula": "CsAgIrCl6", "space_group": "P312", "property": "magnetic ordering temperature, exchange couplings and magnons", "method": {"name": "r²SCAN linear response, with a classical Monte Carlo", "program": "The DFT code and UppASD 6.0.2"}, "notes": ["These values belong to the calculated collinear order, which may well not be the real one, and another order would have others.", "The spins are turned slightly, with all the electrons free to relax, and the energy is mapped on E = −Σ J e·e over pairs of unit vectors, so a positive J favours parallel spins.", "The Curie–Weiss temperature is much rougher than an ordering temperature, and can have the wrong sign where couplings compete.", "A coupling's neighbours are the number of such pairs that an atom of its first site has, on average.", "The values leave out spin–orbit coupling.", "The remaining notes are on the crystal's structure and ground state.", "Without a U, r²SCAN+rVV10 can turn an insulating oxide or halide with moments into a metal.", "The magnetic orders were compared without spin–orbit coupling, which is strong on Ir, and can change which is lowest.", "r²SCAN+rVV10 can give a metal moments that are too large, or that the real one lacks, and can choose the wrong order."], "caution": "Some of these results are doubtful; see the notes after them.", "structure": {"cell": {"a": 6.554, "c": 7.565}, "sites": [["Cs", "1a", 0, 0, 0], ["Ag", "1d", "1/3", "2/3", 0.5], ["Ir", "1f", "2/3", "1/3", 0.5], ["Cl", "6l", 0.3801, 0.0385, 0.6773]], "relaxed_in": "r²SCAN+rVV10", "starting_structure": "a calculated one from the Alexandria database"}, "values": {"curie_temperature_K": 66, "mean_field_temperature_K": 120, "curie_weiss_temperature_K": 120, "model_keeps_the_order": true, "magnon_bandwidth_meV": 106, "spin_wave_stiffness_meV_Å2": 215, "exchange_stiffness_pJ_per_m": 0.31, "mean_spins_with_what_they_induce_μB": {"Ir": 1.0}, "chief_couplings": [{"pair": "Ir–Ir", "distance_Å": 6.55, "neighbours": 6, "J_meV": 5.8}, {"pair": "Ir–Ir", "distance_Å": 7.56, "neighbours": 2, "J_meV": 0.17}, {"pair": "Ir–Ir", "distance_Å": 11.35, "neighbours": 6, "J_meV": -0.77}]}, "ground_state": {"method": "r²SCAN+rVV10", "program": "dft", "energy_above_hull_meV_per_atom": null, "magnetic_order": "ferromagnetic", "kind_of_order_is_decided_in_this_method": false}, "notes_on_the_results": {"notes": ["An oxide or a halide without a gap is often a false metal, whose couplings can be far from the real crystal's.", "In this calculation it is a metal. The moment on Ag (0.18 μB) counts as induced, and not as a spin. Induced moments are by Hirshfeld's partitioning.", "All of one atom's couplings add up to: Ir +31.0 meV. The model fades them out between 12 and 24 Å, and each sum is of the faded ones, though the chief couplings are given whole.", "In the model this order is stable against every small turn, so no spiral, canting or other order lies lower.", "Moments this small change their size as they turn, which the model leaves out, so the temperatures may be wrong by a factor of two or more.", "The magnons are from linear spin-wave theory without anisotropy. Their stiffness is the geometric mean of three principal values that run from 44 to 480 meV Å². The higher magnons would be broadened by the electrons' spin flips. The model holds these small moments at a fixed size, so its magnons may be far off.", "The response is on a k-mesh of 448 points, with a smearing of 0.1 eV.", "A metal's distant couplings converge slowly. In our test on 142 metals of up to 16 atoms, by the force theorem, a k-mesh 1.5 times as fine, with the couplings faded out by 36 Å, changed the mean-field temperature by a median 1%. It changed those stiffnesses and magnon speeds that we would give as values by a median 3%, and one in ten by over 14%, and it reversed the order's stability against small turns in 9 of the metals.", "The remaining notes are on the crystal's structure and ground state.", "The energy above the hull isn't given, since it didn't pass our checks.", "The ground state's band gap isn't given, since it didn't pass our checks.", "The gap with spin–orbit coupling isn't given, since it didn't pass our checks.", "The magnetic order is undecided, since the lowest states are too close to rank with confidence.", "The Ag and Ir ions lie on a symmetry axis and, by a rough count from the net moment, may have their d level partly filled. Uniform strains that split it led to no clearly lower state, but no run started from a Jahn–Teller distortion that alternates from ion to ion. So r²SCAN+rVV10 could have missed a gap that needs such a distortion, or an order of the orbitals or charges."]}, "run_times": {"this_property": ["r²SCAN single point (9 atoms, 4×4×4 k-mesh, spin-polarised, light settings): 17 s on 4 vCPUs (Intel Xeon).", "r²SCAN single point with exchange couplings (9 atoms, 448 k-points, spin-polarised): 5.9 min on 8 vCPUs (Intel Xeon).", "UppASD, classical Heisenberg Monte Carlo temperature scan with the model's ground state and spin waves (1 spin and 108 couplings per cell, supercells of some thousands of spins): 1.8 min on 2 vCPUs (Intel Xeon).", "Together these used 52 vCPU-minutes."]}}